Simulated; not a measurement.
{"formula": "Na", "space_group": "Im-3m", "property": "plasma frequency and Fermi velocity", "method": {"name": "r²SCAN", "program": "The DFT code and BoltzTraP2 26.3.1", "known_error": "In our tests on 28 metals, its plasma frequencies missed the measured ones by 13% in the median and were mostly too high, most of all in the magnets Fe and FeSn, at 1.7 and 2.6 times the measured."}, "notes": ["BoltzTraP2 interpolated the bands from 195 irreducible k-points. The sums over the Fermi surface are at 300 K, without spin–orbit coupling. The plasma frequency is Drude's, unscreened. All electrons are taken to have one mean free path λ, which isn't calculated. Correlations that make electrons heavier are left out."], "structure": {"cell": {"a": 4.224}, "sites": [["Na", "2a", 0, 0, 0]], "relaxed_in": "r²SCAN", "starting_structure": "a calculated one from the Materials Project"}, "values": {"plasma_frequency_eV": 6.11, "rms_fermi_velocity_1e5_m_per_s": 10.9, "resistivity_times_mean_free_path_1e-16_ohm_m2": 14.3}, "measured": ["The measured plasma energy is 5.7 eV, by fitting optical data (quoted by Prandini et al., arXiv:1906.06942, 2019).", "Measured: plasma energy 5.71 eV (bcc, optical).", "Measured: plasma energy 5.91 eV (from optical plasma edge, core polarisation neglected)."], "ground_state": {"method": "r²SCAN", "program": "dft", "energy_above_hull_meV_per_atom": 0, "magnetic_order": "none"}, "notes_on_the_results": {"notes": ["On their own k-mesh, these sums have 0.45 states per eV and atom at the Fermi level.", "The remaining notes are on the crystal's structure and ground state.", "The crystal's relaxation began in space group I-43d with 8 atoms in the primitive cell, and ended within 0.03 Å of the higher symmetry of space group Im-3m."]}, "run_times": {"this_property": ["r²SCAN single point with band energies, 3 runs (1 atom, 11×11×11 k-mesh): from 3 s (bands at 195 k-points) to 4 s (bands at 320 k-points) on 4 vCPUs, summing to 11 s.", "BoltzTraP2, band interpolation and Boltzmann transport, 2 runs (1 atom, 1 band): 7 s (84 irreducible k-points) and 7 s (195 irreducible k-points) on 4 vCPUs (Intel Xeon).", "Together these used 1.7 vCPU-minutes."]}}